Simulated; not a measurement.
{"formula": "BaNi2(PO4)2", "space_group": "R-3", "property": "vacancy", "of": {"defect": "O vacancy", "site": ["O", "6c", 0, 0, 0.362], "charge": 0}, "method": {"name": "r²SCAN+U (U = 2.4 eV on Ni) supercell, relaxed in a fixed cell", "program": "dft", "known_error": ""}, "notes": ["It is in an antiferromagnetic supercell of 91 atoms that repeats every 10.7 Å.", "With a U, the energy of elemental O has a shift that is fitted to measured formation enthalpies.", "In the compound the chemical potential of O is at most its element's, and wherever it is lower, the vacancy costs less by as much.", "Only the neutral defect was calculated, though in a crystal with a gap a charged one may cost less.", "An element's sites are numbered in the order in which the structure lists them.", "The remaining notes are on the crystal's structure and ground state.", "In our tests on oxides of divalent Mn or Ni, the gap in r²SCAN with a U was mostly too narrow, by up to 1.8 eV.", "r²SCAN+U can choose the wrong magnetic order, or give one to a crystal that really has none."], "caution": "Some of these results are doubtful; see the notes after them.", "structure": {"cell": {"a": 4.809, "c": 23.379}, "sites": [["Ba", "3a", 0, 0, 0], ["Ni", "6c", 0, 0, 0.1688], ["P", "6c", 0, 0, 0.4268], ["O", "6c", 0, 0, 0.362], ["O", "18f", 0.0088, 0.3111, 0.5517]], "relaxed_in": "r²SCAN+U (U = 2.4 eV on Ni)", "starting_structure": "a measured one from the Crystallography Open Database"}, "values": {"formation_energy_with_its_atom_put_in_its_element_eV": 4.83, "element_as": "O₂'s fitted energy", "change_of_net_moment_muB": 0.0}, "ground_state": {"method": "r²SCAN+U", "program": "dft", "energy_above_hull_meV_per_atom": 0, "magnetic_order": "antiferromagnetic"}, "notes_on_the_results": {"notes": ["Of the sites that DFT relaxed, the cheapest is O1.", "Relaxing moves the nearest atom, P, by 0.14 Å inwards.", "The crystal's gap in r²SCAN+U is 4.33 eV, and the vacancy leaves 2.0 electrons in it, about 1.3 eV above the valence band.", "Taken as a simple anion's, the vacancy frees two electrons. A U can hold them on single atoms, so relaxations were started with them on chosen atoms, and with none chosen. In the lowest, no single atom with a U takes up much of them. Every start ended in that state. Other placements may be lower.", "A learned potential (PET-OMat) gave DFT its first guesses, and found no other low minimum by pushing the atoms around this vacancy. Also relaxed: O2, 0.31 eV higher (its largest move is O's 0.38 Å and its highest filled level lies about 0.9 eV above the valence band)."]}, "run_times": {"this_property": ["The learned potential PET-OMat, relaxations of a supercell with a vacancy (90 atoms, 2 defect positions): 70 s on 16 vCPUs (Intel Xeon).", "r²SCAN+U relaxation in a fixed cell, 6 runs (9 k-points, spin-polarised): from 48 s (90 atoms, 4 steps) to 3.6 min (90 atoms, 6 steps) on 16 vCPUs, summing to 12 min.", "r²SCAN+U single point, 2 runs (13 atoms, spin-polarised): 9 s (63 k-points) and 38 s (189 k-points) on 4 vCPUs.", "r²SCAN+U single point (90 atoms, 3×3×3 k-mesh, spin-polarised): 5.2 min on 16 vCPUs (Intel Xeon).", "Together these used 5.0 vCPU-hours.", "Its runs, timed or not, include those on the perfect crystal, but not any shared ones behind its element's energy."]}}